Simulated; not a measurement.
{"formula": "K2ZnMnF6", "space_group": "Fm-3m", "property": "magnetic ground state among collinear orders", "method": {"name": "r²SCAN+U (U = 1.7 eV on Mn)", "program": "dft", "known_error": "On oxides and halides with a U in our tests, it told rightly whether a magnet has a net moment or is an antiferromagnet in 158 of 184, missed measured ordered moments by 0.3 μB on average, and gave an order to 10 of 11 that really have none. Its competing phases and elements may have used any of our builds. Put on one zero, their energies agreed within 0.13 meV per atom in nine of ten, but about one magnetic run in fifty ended in another state."}, "notes": ["The moments are spins alone, and a site's is that within a sphere whose radius is about 0.4 of its atom's shortest bond.", "In our tests on five chlorides and bromides, the gap in r²SCAN with a U was up to 1.5 eV too narrow. We have tested no fluoride, whose gap may be several eV too narrow."], "caution": "Some of these results are doubtful; see the notes after them.", "values": {"magnetic_order": "antiferromagnetic", "kind_of_order_is_decided_in_this_method": true, "net_moment_μB_per_formula_unit": 0.0, "site_moments_μB": {"Mn": [4.24, -4.24]}, "list_of_orders": [{"order": "the ground state's order (spins opposed in 2/3 of the Mn–Mn pairs at 5.82 Å)", "energy_meV_per_magnetic_atom": -2.7}, {"order": "spins opposed in half of the Mn–Mn pairs at 5.82 Å", "energy_meV_per_magnetic_atom": -2.0}, {"order": "parallel spins", "energy_meV_per_magnetic_atom": 0}]}, "structure": {"cell": {"a": 8.237}, "sites": [["K", "8c", 0.25, 0.25, 0.25], ["Zn", "4a", 0, 0, 0], ["Mn", "4b", 0.5, 0.5, 0.5], ["F", "24e", 0.2454, 0, 0]], "relaxed_in": "r²SCAN+U (U = 1.7 eV on Mn)", "starting_structure": "a calculated one from the Alexandria database"}, "ground_state": {"method": "r²SCAN+U", "program": "dft", "energy_above_hull_meV_per_atom": 1}, "notes_on_the_results": {"notes": ["By their coarse meshes of k-points, the list's energies can be several meV off.", "Spins are opposed in 2/3 of the Mn–Mn pairs at 5.82 Å and in none at 8.24 Å. The spins form alternating (100) layers, 4.1 Å apart.", "This is the lowest state found from three collinear starts. The list's distances and energies, per Mn, are from rougher runs with fewer k-points, on the structure relaxed from parallel spins. With the full k-points, and relaxed only where that promised a gain, this state lies 2.7 meV per Mn below parallel spins. Relaxing this order promised next to no gain, so its structure is the one to which the parallel start relaxed."]}}